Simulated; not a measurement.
{"film": "CoSi", "face": "CoSi(100)", "precursor": "Co(CO)3(NO)", "co_reactants": ["SiH3N(CH3)2"], "about": "A calculated cycle of thermal atomic layer deposition (ALD), in growth on one face of the film itself, so it says nothing of nucleation on another material. Its values are calculated, and use a measurement only where they say so. The precursor and the process may never have been tried, and volatility wasn't calculated. * marks an adsorbed species, (g) a gas and (s) a solid. Formulas show which atoms are joined, and no multiple bonds.", "caveat": "In rev-vdW-DF2's tests of this slab with Cl, CO and an adatom, a finer k-mesh than the energies' moved an energy of adsorption by up to 0.008 eV (0.5%), a wider cell (where the site was the same) by 0.005 eV (0.3%), and more held layers by 0.01 eV (0.7%), where the percentages are of those energies' mean size. The clean slab has no moment in rev-vdW-DF2, but r²SCAN+rVV10 has a magnetic state that is 20 meV an atom lower, which isn't used.", "series": ["Thermal ALD on CoSi(100) with SiH3N(CH3)2, in which the metal's precursor changes", "Thermal ALD on CoSi(100) from Co(CO)3(NO), in which the co-reactant changes", "Thermal ALD from Co(CO)3(NO) and SiH3N(CH3)2, in which the film or its face changes"], "conditions": "Co(CO)3(NO) at 10 Pa for 2 s, then SiH3N(CH3)2 at 100 Pa for 10 s, each followed by 5 s in vacuum.", "method": {"slab": "The slab was cut from the crystal at rev-vdW-DF2's lattice (a = 4.419 Å), and is 7.5 Å thick, with its lowest 50% of atoms held and Co and Si outermost. In rev-vdW-DF2 it had the lowest surface energy, by only 1 to 3%, of 29 endings of 6 low-index faces that aren't polar, each in its smallest cell, at chemical potentials midway between those of the film's equilibria with its two neighbouring solids.", "dft": "Plane-wave PAW DFT in our DFT code. Each adsorbed fragment and each step was calculated alone on a slab about 11 to 14 Å wide. Learned potentials proposed poses and paths, and rev-vdW-DF2 gave the structures and the adsorbates' harmonic vibrations. r²SCAN+rVV10, optB88-vdW and RPBE are single points on those. optB88-vdW is close kin to rev-vdW-DF2, so their agreement shows little. RPBE has no dispersion, and can leave a molecule unbound on those structures, which acts as a false barrier to its landing, so its kinetics means little for bulky precursors. r²SCAN+rVV10 would make this slab a magnet, so for states with a moment it ran without spin, and rev-vdW-DF2's change with spin was added. ", "network": "The steps were listed by rule: the loss of each ligand, the scissions of small fragments, chosen transfers of H and of ligands, and the ways to volatile products. A step outside that list may be faster. A metal complex or silane that any of our cycles doses is taken only in the pose in which it lands, even where a step makes it on the face. Some have a form that is lower by 0.2 to about 2 eV, so such a step can be far too slow. A larger ligand breaks down only by the one or two routes that a rough search with the learned potential PET-MAD found easiest, and takes H in one order. That choice matters: for one Ru precursor, adding other cycles' carbon fragments cut the growth 7 to 600 times, and the precursor's own deposition thousands of times.", "rates": "Harmonic transition-state theory, on the adsorbates' own modes less a saddle's lowest, with those under 50 cm⁻¹ raised to that, and ideal gases with their full entropy. There's no tunnelling, and equivalent paths count once. Diffusion and a molecule's landing in its adsorbed state are assumed to have no barrier. An atom joins or leaves a solid, with no barrier, as a bare adatom. On a flat face a lone one usually lies well above the solid, so the last ligand may leave more easily at a real step or island. A metal atom can also do so with one of the face's O, as at a kink, and in a further run with one halogen. Either can give etching, which may or may not be real. Where DFT's layers of a compound film's own elements, or of Al or Zn, gather into islands, atoms also pass straight between those and the solids, which can speed etching as well as growth, though a step's values are a lone adatom's. Other atoms first have to leave theirs.", "simulation": "Our own mean-field rate equations, with 15 sites a nm² and nothing fitted to measurements, ran from the clean face for up to 100 cycles. Residues can go on building up for thousands, so even a growth that isn't marked as still changing may later fall, or stop. By-products never return, one with a metal, Si or B but no C or H leaves no faster than its vapour pressure in that functional allows (where it isn't also a reactant, and the calculated solids and 100 Pa of O2 can make it up; RPBE's is often many powers of ten above the others', and can give false etching), and the face keeps its structure. In a cycle, residues stay on top and block the face, and a solid that their chemical potentials favour is only noted. The precursor was also run by itself, on the steps that all its cycles on this face share, and once more with its metal's carbides, nitrides, oxides and phosphides free to grow and one atomic layer of the film within reach. Any carbon of its own can also become graphite, with no barrier, in a third such run, and in no other. In those three its own O, and its N except on a nitride, are crowded as its other fragments are. No other solid has a surface of its own, so the model can miss the growth of an oxide that ends a real window. The cycles ended sooner only where they repeated exactly, or were very slow to integrate. Any others are marked as still changing if their deposit varied by over 5% plus 0.005 atoms a nm² in the last 30, unless they swing. A swing's mean can depend on the time steps. The metal and each calculated compound of the film's two elements can grow, with no barrier to nucleation or to mixing, though a bare metal atom reaches a compound only through its pure solid, and one atomic layer of the earlier film can react in each cycle, or in the whole of a reactant's run by itself. Many windows rest on that depth. Si or B that nothing takes up stays adsorbed, so its dose limits itself by assumption. Bare foreign adatoms that are under 1e-20 a site name no solid, unless the face also holds islands of them, or bare carbon chains.", "crowding": "A fragment's binding weakens as in DFT's layers of it, or of one with the same two or more atoms other than H, and steeply beyond the densest, which a small cell can make too sharp for a large ligand. Any other, and NH3, is raised by the layer's spreading pressure times its van der Waals footprint, and if it's volatile by at most its binding. Any attraction in DFT's layers is left out, unless single atoms gather into islands. A gas with a calculated vapour pressure counts as volatile above 1e-4 Pa, a sharp switch that can itself start or stop the growth. Only this cycle's own layers lend their curves, so another cycle on this face may crowd the same fragment differently. A molecule that may lie on top of the layer takes almost no room, so one that evaporates slowly can pile up past a layer. A metal complex's saddle is raised as its reactants are, and any other by the mean of its two sides. There are no hydrogen bonds between unlike species, so NH3 and H2O are hindered too much. In 5678 of our rev-vdW-DF2 calculations of a fragment or a saddle in a layer of another, made after this rule was chosen, the mean rise was 0.52 eV, and 0.80 eV by this rule, whose mean error was 0.50 eV (77% of the rises' mean size). 40% of those layers were of O, CO, Cl or F, and 75% on pure metals. A full layer can jam, since a step's products need their whole size in it, which can give a false lack of growth. Growth can be very sensitive to those sizes: making one residue 7% smaller cut one cycle's a hundredfold, and giving fragments that differ only in H their own sizes, in place of one, moved some onsets by over 200 K, in several functionals alike. The model also assumes that H crowds only H, that bare metal atoms crowd only each other, that a co-reactant's own O, N, halogen, Si, B, Al or Zn species crowd only each other (but for O beside a halide or oxide precursor), and that all the rest crowd each other. In DFT's layers those groups do crowd each other. The assumption stands in for a real layer's defects and for reactions on top of it, so the groups' amounts can add up to more than a real face holds. One further run has a single group. Where a layer was calculated in two cells, and its lone fragment binds more strongly in the wider one than in the narrower, that gain is left out, as is any smaller repulsion."}, "checks_against_measurements": ["This model missed our pass mark against published processes (70% of each outcome right, and temperatures within 50 K, better than guessing their median and 75% in order). So did an earlier version, whose cases guided its changes. It ran at its own doses, on flat faces, and is fitted to no case, but wasn't built blind to any. Growth counted, self-limited or not, at any temperature that the paper tried, unless one foreign solid stayed favoured. The figures are rev-vdW-DF2's. Its new cases are too few for a pass. Of 6 processes that grew the metal, it grew it in 3, but all of those are just old cases with one more dose. In 6 that grew an oxide or a nitride, it grew no metal, but nothing else either. For 7 precursors, its temperatures of decomposition were a mean 219 K from the published ones (42% of the absolute temperature; +162 K with its sign), or 120 K (23%; +40 K) if their carbon can become graphite, against 85 K for guessing their median. Many of the published ones are only upper bounds, and one is disputed. On the old cases, which are no test of the changes, it grew the metal in 19 of the 24 that did (RPBE in 4, and rev-vdW-DF2 in 2 if every adsorbate crowds every other), and wrongly in 3 of the 11 that didn't. It was off by 78 K (16%; +58 K) in 18 lowest reported temperatures of growth, against 47 K for guessing, and by 267 K (50%; +255 K) in 8 of decomposition, or 126 K (24%; +37 K) with graphite, against 86 K. Temperatures outside 50 to 650 °C count as those ends, and without graphite 9 of the 15 precursors didn't decompose below 650 °C. Most of the processes that grew the metal burn the ligands of Ru, Rh or Ir, and none confirms the model's growth from a chloride, or of a silicide or an aluminide.", "Against the tabulated enthalpies of 26 whole reactions of 12 precursors (halides, carbonyls and RuO₄), for each molecule of precursor, the mean absolute error was 1.57 eV (47% of the mean size) in rev-vdW-DF2, 1.59 (47%) in r²SCAN+rVV10, 1.94 (57%) in optB88-vdW and 1.76 (52%) in RPBE. Every one was too far uphill in every method, so the methods' spread doesn't show this error. VASP repeated three of them in all but RPBE, and was a further 0.05 to 0.36 eV uphill (2% to 13% of the error). In rev-vdW-DF2, 93 differences between them of over 0.3 eV (5.1 on average) were 15% off, and 95% had the right sign. So rev-vdW-DF2 missed our pass mark (0.5 eV and 15%). For 3 that burn two precursors' ligands, the mean absolute error was 5.53 eV (8.9% of the mean size) in rev-vdW-DF2, 4.46 (7.1%) in r²SCAN+rVV10, 5.67 (9.1%) in optB88-vdW and 4.88 (7.8%) in RPBE. So rev-vdW-DF2 missed our pass mark (the same).", "Against 15 barriers of small molecules on Ru, Rh, Ir and NiAl, derived from measurements (three are those of functionals that match molecular beams, one of them RPBE), the mean absolute error was 0.41 eV (46% of the mean size) in rev-vdW-DF2, 0.50 (55%) in r²SCAN+rVV10, 0.35 (39%) in optB88-vdW and 0.16 (18%) in RPBE. On average rev-vdW-DF2 put the 7 from the gas 0.56 eV (77%) too low, the 5 splittings on the surface 0.29 eV (31%) too low and the 3 recombinations 0.28 eV (22%) too high. In rev-vdW-DF2, 29 differences between them of over 0.2 eV (0.87 on average) were 58% off, and 86% had the right sign. So rev-vdW-DF2 missed our pass mark (0.2 eV and 25%, with differences under 50% off and 85% right in sign). RPBE met it. Trends between faces are barely tested. No measured case had a halogen, a precursor or a large ligand, or was on Mo or a silicide.", "Against 9 binding energies of H, O and small molecules on Ru, Rh and Ir, derived from measurements, the mean absolute error was 0.33 eV (29% of the mean size) in rev-vdW-DF2, 0.49 (43%) in r²SCAN+rVV10, 0.33 (29%) in optB88-vdW and 0.29 (25%) in RPBE. In rev-vdW-DF2, all of them were too strong. RPBE's error is mostly that of NH₃ and two alkanes, which it binds too weakly or not at all. In rev-vdW-DF2, 7 differences between them of over 0.2 eV (0.61 on average) were 25% off, and 100% had the right sign. So rev-vdW-DF2 missed our pass mark (0.2 eV and 25%, with differences under 50% off and 85% right in sign). Trends between faces are barely tested. No measured case had a halogen, a precursor or a large ligand, or was on Mo or a compound."], "this_network": {"fragments": 73, "steps": {"with a saddle": 111, "with no saddle on their lowest proposed path": 5, "with an estimated top": 3}, "layers": 20}, "how_steps_are_given": "Each functional's list is the reaction energy and the barrier (electronic, in eV), and log10 of the rate constant per second at 200, 300 and 400 °C. All are for the bare face, and count from reactants that lie apart, so crowding changes them. A rate is the constant times each reactant's coverage, and a landing's is for one site at its dose's pressure. The bonds and the prefactor are rev-vdW-DF2's, and the prefactor goes with the electronic barrier at 300 °C. The lists of fastest steps rank only scissions, chosen transfers and desorption, and not additions or most other reverse steps, which may be faster.", "cycle": {"simulation": "rev-vdW-DF2's at 200 °C", "outcome": "self-limited growth, off the film's composition, with solid SiO2 favoured; the precursor by itself deposits more if its residues can form CoN (which is unstable to its elements at 300 °C, and so stands for an impure film)", "its mean cycle's balance for each Co atom, to two figures, without traces but with side reactions, which an endless supply of gas can make huge": "Co(CO)3(NO)(g) + 2 SiH3N(CH3)2(g) → CoSi2(s) + 2 CH3NCH2(g) + 3 CO(g) + 4 H2(g) + 0.93 NO(g) + 0.056 H2O(g)", "route": "One closed route along that cycle's net flows, for one unit of CoSi2. Others run beside it, so its net reaction needn't be the balance.", "net": {"reaction": "Co(CO)3(NO)(g) + 2 SiH3N(CH3)2(g) → CoSi2(s) + 2 CH3NCH2(g) + 3 CO(g) + 4 H2(g) + NO(g)", "electronic energy, and free energy at 200, 300 and 400 °C with each gas at 1 bar, in eV": {"rev-vdW-DF2": [5.04, 0.13, -0.75, -1.64], "r²SCAN+rVV10": [5.26, 0.35, -0.53, -1.41], "optB88-vdW": [5.23, 0.32, -0.56, -1.45], "RPBE": [4.65, -0.27, -1.15, -2.03]}, "agreement": "The functionals agree on the sign at 300 °C, where they differ by up to 0.62 eV, or 83% of its mean size.", "by_other_methods": {"about": "Enthalpy at 298 K, partly from measurement. The gases and the solid's free atoms are in each method, in Gaussians, with rev-vdW-DF2's vibrations. The atoms condense by their elements' measured enthalpies of sublimation (CRC Handbook, 2000), and a compound forms from its elements in rev-vdW-DF2. It has no spin–orbit coupling, whose lowering of a heavy atom would put deposition further downhill. No rate or simulation uses it. Against the tabulated enthalpies of 12 reductions of gaseous halides and oxides by H₂, the mean absolute error was 0.46 eV (20% of the mean size) in ωB97M-V, 0.55 (23%) in ωB97M(2) and 0.35 (15%) in CCSD(T). So ωB97M-V missed our pass mark (0.5 eV and 15%). On the 26 reactions by which the slabs' methods were checked, the mean absolute error was 0.72 eV (21% of the mean size) in ωB97M-V, 0.85 (25%) in ωB97M(2) and 0.32 (9.4%) in CCSD(T). On the 3 that burn ligands, the mean absolute error was 1.68 eV (2.7% of the mean size) in ωB97M-V, 1.68 (2.7%) in ωB97M(2) and 0.32 (2.1%) in CCSD(T) (on the 1 that gave a value). No scored case had Rh or Ir. The double hybrid ωB97M(2) can break down on Ni and Co complexes: it gives 4.0 eV for Ni(CO)4 → Ni + 4 CO, over twice CCSD(T)'s 1.9. No scored case had Co.", "enthalpy_at_25_°C_eV": {"ωB97M-V": 1.64, "ωB97M(2)": 5.33}}}, "doses": [{"dose": "Co(CO)3(NO)", "sum": "Co(CO)3(NO)(g) + 2 Si* → CoSi2(s) + 3 CO(g) + NO(g)", "steps": [{"step": "Co(CO)3(NO)(g) → Co(CO)3(NO)*", "rev-vdW-DF2": [-1.92, 0.0, 3.8, 3.7, 3.7], "r²SCAN+rVV10": [-2.33, 0.0, 3.8, 3.7, 3.7], "optB88-vdW": [-1.93, 0.0, 3.8, 3.7, 3.7], "RPBE": [-0.34, 0.0, 0.9, 0.4, 0.2]}, {"step": "Co(CO)3(NO)* → Co(CO)2(NO)* + CO*", "note": "Its top isn't a converged saddle, but is held where a learned potential's was.", "rev-vdW-DF2": [-2.05, 0.0, 13.0, 13.1, 13.1], "r²SCAN+rVV10": [-2.02, 0.0, 13.0, 13.1, 13.1], "optB88-vdW": [-1.99, 0.0, 13.0, 13.1, 13.1], "RPBE": [-2.31, 0.0, 13.0, 13.1, 13.1], "log10_prefactor": 13.1}, {"step": "Co(CO)2(NO)* → Co(CO)(NO)* + CO*", "rev-vdW-DF2": [-0.51, 0.1, 11.8, 12.0, 12.1], "r²SCAN+rVV10": [-0.61, 0.08, 12.0, 12.1, 12.3], "optB88-vdW": [-0.52, 0.1, 11.8, 12.0, 12.1], "RPBE": [-0.57, 0.07, 12.1, 12.2, 12.3], "bonds_at_the_saddle": "Co–C 2.35 Å", "log10_prefactor": 12.9}, {"step": "Co(CO)(NO)* → Co(NO)* + CO*", "rev-vdW-DF2": [0.1, 0.39, 9.2, 10.0, 10.5], "r²SCAN+rVV10": [0.08, 0.45, 8.6, 9.4, 10.0], "optB88-vdW": [0.12, 0.4, 9.2, 9.9, 10.4], "RPBE": [0.1, 0.3, 10.3, 10.8, 11.2], "bonds_at_the_saddle": "Co–C 3.05 Å", "log10_prefactor": 13.4}, {"step": "Co(NO)* → Co* + NO*", "rev-vdW-DF2": [0.57, 0.75, 4.9, 6.3, 7.2], "r²SCAN+rVV10": [0.69, 0.84, 3.9, 5.5, 6.6], "optB88-vdW": [0.56, 0.72, 5.2, 6.5, 7.4], "RPBE": [0.36, 0.66, 5.8, 7.0, 7.9], "bonds_at_the_saddle": "Co–O 2.57 Å", "log10_prefactor": 12.8}, {"step": "CO* → CO(g)", "times": "3", "rev-vdW-DF2": [2.08, 2.08, -5.6, -1.9, 0.6], "r²SCAN+rVV10": [2.26, 2.26, -7.5, -3.5, -0.7], "optB88-vdW": [2.04, 2.04, -5.2, -1.6, 0.9], "RPBE": [1.72, 1.72, -1.7, 1.3, 3.4], "log10_prefactor": 16.4}, {"step": "NO* → NO(g)", "rev-vdW-DF2": [2.54, 2.54, -10.1, -5.6, -2.5], "r²SCAN+rVV10": [2.53, 2.53, -10.1, -5.6, -2.4], "optB88-vdW": [2.47, 2.47, -9.5, -5.1, -2.0], "RPBE": [2.09, 2.09, -5.4, -1.7, 0.9], "log10_prefactor": 16.7}, {"step": "Co* → Co(s)", "note": "r²SCAN+rVV10's energy is left out, since the adatom's borrowed change with spin wouldn't cancel against the solid's own. That functional's simulation still uses it.", "reaction_energy_eV": {"rev-vdW-DF2": -1.12, "optB88-vdW": -1.08, "RPBE": -0.96}}, {"step": "1/2 Co(s) + Si* → 1/2 CoSi2(s)", "times": "2", "reaction_energy_eV": {"rev-vdW-DF2": -0.59, "r²SCAN+rVV10": -0.55, "optB88-vdW": -0.58, "RPBE": -0.57}}]}, {"dose": "SiH3N(CH3)2", "sum": "2 SiH3N(CH3)2(g) → 2 CH3NCH2(g) + 4 H2(g) + 2 Si*", "steps": [{"step": "SiH3N(CH3)2(g) → SiH3N(CH3)2*", "times": "2", "rev-vdW-DF2": [-2.05, 0.0, 5.0, 4.9, 4.9], "r²SCAN+rVV10": [-2.34, 0.0, 5.0, 4.9, 4.9], "optB88-vdW": [-1.97, 0.0, 5.0, 4.9, 4.9], "RPBE": [-0.81, 0.0, 5.0, 4.9, 4.9]}, {"step": "SiH3N(CH3)2* → SiH2N(CH3)2* + H*, with no saddle by assumption", "times": "2", "note": "Many starts of SiH3N(CH3)2* fell apart as they relaxed on the learned potential PET-MAD, so the simulation lets it split and rejoin with no saddle, beside any path that has one. DFT didn't test that.", "reaction_energy_eV": {"rev-vdW-DF2": -0.26, "r²SCAN+rVV10": -0.38, "optB88-vdW": -0.12, "RPBE": -0.17}}, {"step": "SiH2N(CH3)2* → SiHN(CH3)2* + H*", "times": "2", "rev-vdW-DF2": [0.32, 0.41, 9.6, 10.3, 10.8], "r²SCAN+rVV10": [0.36, 0.51, 8.4, 9.3, 10.0], "optB88-vdW": [0.31, 0.39, 9.8, 10.4, 10.9], "RPBE": [0.28, 0.33, 10.4, 11.0, 11.4], "bonds_at_the_saddle": "Si–H 2.36 Å", "log10_prefactor": 13.9}, {"step": "SiHN(CH3)2* → SiN(CH3)2* + H*", "times": "2", "rev-vdW-DF2": [0.36, 0.36, 9.7, 10.4, 10.9], "r²SCAN+rVV10": [0.51, 0.51, 8.1, 9.1, 9.8], "optB88-vdW": [0.37, 0.38, 9.6, 10.4, 10.9], "RPBE": [0.31, 0.31, 10.2, 10.9, 11.3], "bonds_at_the_saddle": "Si–H 2.42 Å", "log10_prefactor": 13.6}, {"step": "SiN(CH3)2* → N(CH3)2* + Si*", "times": "2", "note": "Its lowest proposed path had no saddle. Any further barrier is the height of a pose on that path over the lowest one.", "rev-vdW-DF2": [-0.2, 0.32, 11.2, 11.8, 12.2], "r²SCAN+rVV10": [-0.23, 0.29, 11.5, 12.0, 12.4], "optB88-vdW": [-0.2, 0.29, 11.5, 12.0, 12.4], "RPBE": [-0.22, 0.28, 11.6, 12.1, 12.5], "log10_prefactor": 14.6}, {"step": "N(CH3)2* → CH3NCH2* + H*", "times": "2", "rev-vdW-DF2": [0.25, 0.79, 5.8, 7.0, 7.9], "r²SCAN+rVV10": [0.19, 0.74, 6.2, 7.4, 8.2], "optB88-vdW": [0.32, 0.9, 4.6, 6.1, 7.1], "RPBE": [0.37, 0.93, 4.3, 5.8, 6.9], "bonds_at_the_saddle": "C–H 1.67 Å", "log10_prefactor": 13.9}, {"step": "CH3NCH2* → CH3NCH2(g)", "times": "2", "rev-vdW-DF2": [1.88, 1.88, -1.0, 2.3, 4.6], "r²SCAN+rVV10": [2.12, 2.12, -3.5, 0.2, 2.8], "optB88-vdW": [1.84, 1.84, -0.6, 2.6, 4.9], "RPBE": [0.9, 0.9, 9.4, 10.9, 11.9], "log10_prefactor": 18.8}, {"step": "2 H* → H2*", "times": "4", "rev-vdW-DF2": [-0.21, 0.22, 11.6, 12.0, 12.3], "r²SCAN+rVV10": [-0.26, 0.16, 12.2, 12.5, 12.7], "optB88-vdW": [-0.2, 0.26, 11.1, 11.6, 11.9], "RPBE": [-0.21, 0.26, 11.1, 11.6, 11.9], "bonds_at_the_saddle": "H–H 1.97 Å", "log10_prefactor": 13.9}, {"step": "H2* → H2(g)", "times": "4", "rev-vdW-DF2": [0.66, 0.66, 8.5, 9.6, 10.3], "r²SCAN+rVV10": [0.83, 0.83, 6.6, 8.0, 9.0], "optB88-vdW": [0.59, 0.59, 9.2, 10.2, 10.8], "RPBE": [0.44, 0.44, 10.8, 11.5, 11.9], "log10_prefactor": 15.3}]}]}, "competing_reactions": {"fastest_steps_of_each_reactant_and_ligand": {"Co(CO)3(NO)*": [{"step": "Co(CO)3(NO)* → Co(CO)3* + NO*", "note": "Its top isn't a converged saddle, but is held where a learned potential's was.", "rev-vdW-DF2": [-1.47, 0.0, 13.0, 13.1, 13.1], "r²SCAN+rVV10": [-1.44, 0.0, 13.0, 13.1, 13.1], "optB88-vdW": [-1.39, 0.0, 13.0, 13.1, 13.1], "RPBE": [-1.76, 0.0, 13.0, 13.1, 13.1], "log10_prefactor": 13.1}, {"step": "Co(CO)3(NO)* → Co(CO)2(NO)* + CO*", "values": "as above"}, {"step": "Co(CO)3(NO)* → Co(CO)3(NO)(g)", "rev-vdW-DF2": [1.92, 1.92, -1.0, 2.5, 4.9], "r²SCAN+rVV10": [2.33, 2.33, -5.4, -1.1, 1.8], "optB88-vdW": [1.93, 1.93, -1.1, 2.3, 4.8], "RPBE": [0.34, 0.34, 13.0, 13.1, 13.1], "log10_prefactor": 19.3}], "SiH3N(CH3)2*": [{"step": "SiH3N(CH3)2* → SiH2N(CH3)2* + H*", "rev-vdW-DF2": [-0.26, 0.07, 12.8, 12.9, 12.9], "r²SCAN+rVV10": [-0.38, 0.09, 12.6, 12.7, 12.8], "optB88-vdW": [-0.12, 0.09, 12.6, 12.7, 12.8], "RPBE": [-0.17, 0.08, 12.7, 12.8, 12.9], "bonds_at_the_saddle": "Si–H 2.26 Å", "log10_prefactor": 13.5}, {"step": "SiH3N(CH3)2* → N(CH3)2* + SiH3*", "rev-vdW-DF2": [-0.02, 2.3, 4.2, 5.5], "r²SCAN+rVV10": [-0.06, 1.12, 1.3, 3.3, 4.7], "optB88-vdW": [0.06, 1.03, 2.2, 4.1, 5.4], "RPBE": [-0.05, 1.05, 2.0, 3.9, 5.2], "bonds_at_the_saddle": "N–Si 2.64 Å", "log10_prefactor": 13.1}, {"step": "SiH3N(CH3)2* → SiH3N(CH3)2(g)", "rev-vdW-DF2": [2.05, 2.05, -2.8, 0.9, 3.4], "r²SCAN+rVV10": [2.34, 2.34, -5.9, -1.7, 1.3], "optB88-vdW": [1.97, 1.97, -1.9, 1.6, 4.0], "RPBE": [0.81, 0.81, 10.5, 11.8, 12.7], "log10_prefactor": 18.9}], "CO*": [{"step": "CO* → CO(g)", "values": "as above"}, {"step": "CO* → C* + O*", "rev-vdW-DF2": [1.45, 2.74, -16.5, -11.6, -8.1], "r²SCAN+rVV10": [1.52, 2.84, -17.6, -12.5, -8.9], "optB88-vdW": [1.36, 2.79, -17.1, -12.0, -8.5], "RPBE": [2.04, 3.03, -19.7, -14.2, -10.3], "bonds_at_the_saddle": "C–O 1.86 Å", "log10_prefactor": 12.5}], "NO*": [{"step": "NO* → N* + O*", "rev-vdW-DF2": [-1.33, 0.94, 2.4, 4.0, 5.2], "r²SCAN+rVV10": [-1.61, 0.88, 3.0, 4.5, 5.6], "optB88-vdW": [-1.51, 0.87, 3.1, 4.6, 5.7], "RPBE": [-0.88, 1.24, -0.8, 1.4, 2.9], "bonds_at_the_saddle": "N–O 1.62 Å", "log10_prefactor": 12.3}, {"step": "NO* → NO(g)", "values": "as above"}]}, "the_precursor_alone": {"about": "One dose and purge of the precursor on the clean face at 400 °C, in rev-vdW-DF2's simulation.", "gases_given_off_less_taken_up_per_nm2": {"CO(g)": 100, "Co(CO)3(NO)(g)": -34, "NO(g)": 20, "N2(g)": 6.7, "CO2(g)": 1.1}, "left_on_each_nm2": {"O*": 12, "Co*": 0.12}, "one_of_its_routes": "Co(CO)3(NO)(g) → Co(s) + 3 CO(g) + NO(g)", "steps": [{"step": "Co(CO)3(NO)(g) → Co(CO)3(NO)*", "values": "as above"}, {"step": "Co(CO)3(NO)* → Co(CO)2(NO)* + CO*", "values": "as above"}, {"step": "Co(CO)2(NO)* → Co(CO)(NO)* + CO*", "values": "as above"}, {"step": "Co(CO)(NO)* → Co(NO)* + CO*", "values": "as above"}, {"step": "Co(NO)* → Co* + NO*", "values": "as above"}, {"step": "CO* → CO(g)", "times": "3", "values": "as above"}, {"step": "NO* → NO(g)", "values": "as above"}, {"step": "Co* → Co(s)", "values": "as above"}]}, "by_thermodynamics": {"about": "Each reactant's most favourable overall reaction by itself or with the film, whatever its rate, among the calculated solids and this network's gases, by rev-vdW-DF2's free energy at 300 °C.", "Co(CO)3(NO)": {"reaction": "13/2 CoSi(s) + Co(CO)3(NO)(g) → 15/4 Co2Si(s) + 1/4 Si3N4(s) + 2 SiO2(s) + 3 C(s)", "electronic energy, and free energy at 200, 300 and 400 °C with each gas at 1 bar, in eV": {"rev-vdW-DF2": [-11.88, -10.16, -9.83, -9.49], "r²SCAN+rVV10": [-13.62, -11.89, -11.56, -11.22], "optB88-vdW": [-12.88, -11.16, -10.83, -10.49], "RPBE": [-9.12, -7.4, -7.07, -6.73]}, "agreement": "The functionals agree on the sign at 300 °C, where they differ by up to 4.49 eV, or 46% of its mean size."}, "SiH3N(CH3)2": {"reaction": "SiH3N(CH3)2(g) → 1/4 Si3N4(s) + 1/4 SiC(s) + H2(g) + 7/4 CH4(g)", "electronic energy, and free energy at 200, 300 and 400 °C with each gas at 1 bar, in eV": {"rev-vdW-DF2": [-2.97, -3.84, -4.0, -4.16], "r²SCAN+rVV10": [-3.24, -4.11, -4.27, -4.43], "optB88-vdW": [-3.0, -3.87, -4.04, -4.19], "RPBE": [-2.63, -3.5, -3.66, -3.82]}, "agreement": "The functionals agree on the sign at 300 °C, where they differ by up to 0.61 eV, or 15% of its mean size."}}, "decomposition_in_the_gas": {"method": "Single points in Gaussian bases in our DFT code, on PBE0-D3(BJ) structures, for the single steps that a search with the learned potential OrbMol-v2 found likeliest. Saddles have transition-state theory's rates, and bonds that break without one a ceiling, from rejoining at every collision. The rates are for 10 Pa of the vapour in 100 Pa of N2, and are forward ones alone, so less is lost where the products rejoin. Surfaces, chains and routes of several steps aren't counted, and can be far faster. Against 5 measured rates of silanes' and aluminium alkyls' eliminations at high pressure, the rates were off by a mean factor of 18.1 in ωB97M-V, 19.8 in PBE0-D3(BJ) and 86.0 in r²SCAN-D4. As free-energy barriers, in ωB97M-V, 8 differences between them of over 0.2 eV (0.68 on average) were 29% off, and 100% had the right sign. So ωB97M-V missed our pass mark (tenfold, with differences under 50% off and 85% right in sign). No transition metal's rate was checked, nor the slowing at low pressure. These rates aren't in the simulation.", "Co(CO)3(NO)": {"fastest_at_400_°C": "Co(CO)3(NO) → Co(CO)2(NO) + CO", "doubts": ["Some of these results are doubtful; see the notes after them."], "log10 of a ceiling on the calculated channels' forward rate per second at 200, 300 and 400 °C": {"ωB97M-V": [3.1, 4.5, 5.4], "PBE0-D3(BJ)": [1.3, 3.2, 4.4], "r²SCAN-D4": [-2.5, 0.6, 2.5], "ωB97M(2)": [-10.8, -5.6, -2.1]}, "notes_on_the_results": {"doubts": ["The energy of Co(CO)3(NO) → Co(CO)2(NO) + CO by ωB97M(2) lies 78 kJ/mol outside the other functionals' 125 to 198 (all electronic). Either side may be wrong.", "CCSD(T)'s energy of Co(CO)3(NO) → Co(CO)2(NO) + CO isn't given, as its restricted orbitals can't hold opposed spins."]}}, "SiH3N(CH3)2": {"fastest_at_400_°C": "SiH3N(CH3)2 → SiHN(CH3)2 + H2", "log10 of the calculated channels' forward rate per second at 200, 300 and 400 °C": {"ωB97M-V": [-14.8, -9.8, -6.3], "PBE0-D3(BJ)": [-13.4, -8.7, -5.3], "r²SCAN-D4": [-12.9, -8.3, -4.9], "ωB97M(2)": [-15.8, -10.6, -7.0], "CCSD(T)": [-15.0, -10.0, -6.5]}}}}, "simulated_growth": {"about": "Simulated every 25 °C. Growth is the metal's atoms a nm² in the last cycle, and counts from 0.15. It's unlimited, as in chemical vapour deposition, if it's over 30 or if a dose of the precursor by itself still deposits over a quarter as much after 200 to 1,900 s of it, on the shared steps, which lack any traps or routes that this cycle's add. That deposit may then still be changing, by tenfold or more. What one reactant deposits otherwise is named at about that share, and etching is a net loss of the metal. Such rates assume an endless supply of gas. Self-limited growth needn't be saturated, since the cycle may clear the residues that stop a reactant by itself. A window is where growth is self-limited, the metal's share of the deposit is within 9 at.% of the film's, the precursor doesn't go on depositing with its residues, and no foreign solid is named. One is named only if it's favoured at the end of every dose (in unlimited growth, of the precursor's), among the elements and the incomplete set of compounds, nearly all binary, that were calculated. The face also has to hold over one atom a nm² of each of its foreign elements, even if only in whole ligands, so a solid may be favoured within a window too. Of several, the one that gains most for each of its atoms is named, though another may be more stable. Where the cycles swing, and no solid passes that test in all of them, one that passes it in over half of them is named. Here the precursor by itself gets up to 2,900 s, which end in up to 600 doses of 2 s. Wherever growth passed those tests as self-limited, up to five cycles were also run with the precursor's dose 100 times as long, and likewise with that of any co-reactant with Al or Zn. The precursor's part of a deposit is its metal, and that co-reactant's is all the rest. Unless that part was then under 4.5 atoms a nm², or under 7.5 times the usual growth, whole runs followed with the dose 10 and 100 times as long, and one that swings gives its mean. A rise from one length to the next is steep if each usual dose's length adds over 0.15 atoms a nm², and over a quarter of the usual growth. Growth doesn't count as self-limited where that part passes 45 atoms a nm² (80 for the precursor on a metal, with a co-reactant of Si or B, or with one of Al or Zn where the precursor alone deposits under 0.15) with or after a steep rise, even if it then levels off. Where the hundredfold dose gave under 45, but over 13.5 and over 22.5 times the usual growth, a dose 1,000 times as long was run too, which counts only if its own rise is steep. All those runs start from the clean face, which a longer dose can poison sooner, so a rise can be missed. The amounts are given up to 400 °C, and not for the further runs. All four functionals put every checked deposition from a halide, a carbonyl or RuO4 too far uphill, by about half of its enthalpy's mean size, so a lack of growth, or etching, may be false even where they agree.", "doubt": "Any metal from the precursor by itself grows at this compound face's rates, though it would soon cover the face, so such growth may be false. The precursor's carbon has no sink in the model's main runs, so any that stays shuts the face, and limits the growth by assumption. A lack of deposition by the precursor alone, or a window's upper end, is therefore no sign that it's stable. In the other limit, if its carbon can also become graphite with no barrier, which may be too easy, the precursor alone first goes on depositing at 200 °C in rev-vdW-DF2. Only bare C atoms and chains become graphite, so any other fragments can jam the face, and delay that by over 100 K. Growth counts as self-limited at 225 to 325 and 400 to 600 °C in RPBE, though it's unlimited at a lower temperature. Only thresholds tell the two apart, so it may still rise in step with the dose. Growth counts as self-limited at 275 to 300 °C in r²SCAN+rVV10, but may not be saturated, since at up to 100 K less the deposit rises steeply with a longer dose. At 200 °C in rev-vdW-DF2; 200 and 250 °C in r²SCAN+rVV10 the cycles don't settle, but swing, and their mean is given. Such swings need the model's uniform layer, and may not be real. Near or below the simulated amounts of O*, DFT's layers rebuild the face or react, so their saturation is unsure, and a real face may go on reacting.", "rev-vdW-DF2": {"outcomes": {"50 to 75 °C": "no growth of CoSi, with solid SiO2 favoured", "100 °C": "no growth of CoSi, with solid Si3N4 favoured", "125 °C": "no growth of CoSi, with solid SiO2 favoured", "150 °C": "no growth of CoSi, with solid Si3N4 favoured", "175 °C": "self-limited growth, off the film's composition, with solid Si3N4 favoured", "200 to 225 °C": "self-limited growth, off the film's composition, with solid SiO2 favoured; the precursor by itself deposits more if its residues can form CoN (which is unstable to its elements at 300 °C, and so stands for an impure film)", "250 °C": "unlimited growth, off the film's composition, with solid SiO2 favoured; the precursor by itself deposits more if its residues can form CoN (which is unstable to its elements at 300 °C, and so stands for an impure film)", "275 to 550 °C": "unlimited growth, off the film's composition, with solid SiO2 favoured", "575 to 600 °C": "unlimited growth, off the film's composition, with solid SiO2 favoured; a dose converts or removes nearly all of the main solid within reach, so the amounts may depend on that assumed depth", "625 to 650 °C": "unlimited growth, off the film's composition, with solid SiO2 favoured; a dose converts or removes nearly all of the main solid within reach, so the amounts may depend on that assumed depth; the precursor by itself deposits more if its residues can form CoN (which is unstable to its elements at 300 °C, and so stands for an impure film)"}, "°C": [100, 150, 200, 250, 300, 350, 400], "Co in a cycle": [0, 0.068, 0.4, 0.92, 1.4, 1.7, 2.2], "Si in a cycle": [0, 0.14, 0.8, 1.9, 2.7, 3.5, 4.3], "Co from the precursor alone, with no sink for its carbon": [0, 0, 0.0068, 0.53, 1.5, 2.2], "the same if its residues can form solids": [0, 0.0092, 0.42, 1.2, 1.5, 2.2], "Co from the precursor alone, if its residues can form solids, and its carbon graphite, with no barrier": [0, 0.0092, 0.41, 1.2, 1.5, 2.2], "still_changing_in_the_last_cycle": "175 °C", "where_the_layer_swings_from_cycle_to_cycle_so_that_the_last_ones'_mean_is_given": "200 °C", "C left in broken ligands by its first dose": [0, 0, 0, 0, 0, 0, 0], "at_150_°C_where_the_cycles_give_no_growth": {"left_on_each_nm2": {"Si*": 12, "O*": 5.1, "N*": 2.4, "CHNC*": 2.2}}}, "r²SCAN+rVV10": {"outcomes": {"50 to 175 °C": "no growth of CoSi, with solid Si3N4 favoured", "200 to 225 °C": "self-limited growth, off the film's composition, with solid SiO2 favoured; the precursor by itself deposits more if its residues can form Co3O4", "250 °C": "growth, off the film's composition, with solid SiO2 favoured; the deposit rises steeply with a longer dose of Co(CO)3(NO), to several layers; the precursor by itself deposits more if its residues can form CoN (which is unstable to its elements at 300 °C, and so stands for an impure film)", "275 to 300 °C": "self-limited growth, off the film's composition, with solid SiO2 favoured; the precursor by itself deposits more if its residues can form CoN (which is unstable to its elements at 300 °C, and so stands for an impure film)", "325 to 575 °C": "unlimited growth, off the film's composition, with solid SiO2 favoured; the precursor by itself deposits more if its residues can form CoN (which is unstable to its elements at 300 °C, and so stands for an impure film)", "600 to 650 °C": "unlimited growth, off the film's composition, with solid SiO2 favoured; the precursor by itself deposits more if its residues can form CoO"}, "°C": [100, 150, 200, 250, 300, 350, 400], "Co in a cycle": [0, 0.025, 0.95, 1.6, 2.0], "Si in a cycle": [0, 0.05, 1.9, 2.2, 3.2], "Co from the precursor alone, with no sink for its carbon": [0, 0, 0.02, 0.022, 0.1, 12, 15], "the same if its residues can form solids": [0, 0, 0.49], "Co from the precursor alone, if its residues can form solids, and its carbon graphite, with no barrier": [0, 0, 0.49], "atoms a nm² in a cycle with longer doses of Co(CO)3(NO)": {"250 °C": {"times as long": [1, 10, 100], "Co": [0.95, 3.0, 51], "Si": [1.9, 6.0, 100]}}, "where_the_layer_swings_from_cycle_to_cycle_so_that_the_last_ones'_mean_is_given": "200 and 250 °C", "C left in broken ligands by its first dose": [0, 0, 0, 0, 0, 0, 0], "at_175_°C_where_the_cycles_give_no_growth": {"most_limiting_step": "2 N* → N2*, in the dose and purge of SiH3N(CH3)2. Its barrier on the bare face is 1.98 eV. Made ten times faster both ways, it raises the growth a few cycles later from 0.00017 to 0.0097, the most of 24 tried that pile up no residue. Over the last 20 of 200 more cycles the mean growth is 0.021 with that haste, and 0.00025 without."}}, "optB88-vdW": {"outcomes": {"50 to 150 °C": "no growth of CoSi, with solid SiO2 favoured", "175 to 350 °C": "no growth of CoSi, with solid SiO2 favoured; the precursor by itself deposits more if its residues can form CoN (which is unstable to its elements at 300 °C, and so stands for an impure film)", "375 to 450 °C": "unlimited growth, off the film's composition, with solid SiO2 favoured; the precursor by itself deposits more if its residues can form CoN (which is unstable to its elements at 300 °C, and so stands for an impure film)", "475 to 650 °C": "unlimited growth, off the film's composition, with solid SiO2 favoured"}, "°C": [100, 150, 200, 250, 300, 350, 400], "Co in a cycle": [0, 0, 0.018, 0.019, 0.059, 0.11, 0.24], "Si in a cycle": [0, 0, 0.036, 0.039, 0.12, 0.23, 0.47], "Co from the precursor alone, with no sink for its carbon": [0, 0.0059, 0, 0.023, 0.17, 0.32, 0.39], "the same if its residues can form solids": [0, 0.0092, 1.4, 0.87, 0.74, 0.66], "Co from the precursor alone, if its residues can form solids, and its carbon graphite, with no barrier": [0, 0.0092, 1.4, 0.87, 0.74, 0.66], "still_changing_in_the_last_cycle": "175 °C", "earlier_cycles_that_did_grow_where_the_last_doesn't,_if_ten_or_more": {"175 °C": 13}, "C left in broken ligands by its first dose": [0, 0, 0, 0, 0, 0, 0], "at_350_°C_where_the_cycles_give_no_growth": {"left_on_each_nm2": {"Si*": 13, "O*": 13}, "most_limiting_step": "NO* → NO(g), in the dose and purge of Co(CO)3(NO). Its barrier on the bare face is 2.47 eV. Made ten times faster both ways, it raises the growth a few cycles later from 0.11 to 0.3, the most of 16 tried that pile up no residue. Over the last 20 of 200 more cycles the mean growth is 0.4 with that haste, and 0.11 without."}}, "RPBE": {"outcomes": {"50 °C": "no growth of CoSi, with solid SiO2 favoured", "75 °C": "no growth of CoSi, with solid Si3N4 favoured", "100 to 175 °C": "no growth of CoSi, with solid SiO2 favoured", "200 °C": "unlimited growth, off the film's composition, with solid Si3N4 favoured", "225 to 250 °C": "self-limited growth, off the film's composition, with solid Si3N4 favoured", "275 to 325 °C": "self-limited growth, off the film's composition, with solid SiO2 favoured", "350 to 375 °C": "unlimited growth, off the film's composition, with solid SiO2 favoured", "400 to 600 °C": "self-limited growth, off the film's composition, with solid SiO2 favoured", "625 to 650 °C": "unlimited growth, off the film's composition, with solid SiO2 favoured"}, "°C": [100, 150, 200, 250, 300, 350, 400], "Co in a cycle": [0.033, 0.042, 0.16, 0.83, 0.88, 0.6, 0.73], "Si in a cycle": [0.065, 0.084, 0.32, 1.6, 1.8, 1.2, 1.5], "Co from the precursor alone, with no sink for its carbon": [0.032, 0.041, 0.072, 0.13, 0.15, 0.16, 0.18], "the same if its residues can form solids": [0.032, 0.042, 0.087, 0.13, 0.15, 0.16, 0.18], "Co from the precursor alone, if its residues can form solids, and its carbon graphite, with no barrier": [0.032, 0.042, 0.087, 0.13, 0.15, 0.16, 0.18], "atoms a nm² in a cycle with longer doses of Co(CO)3(NO)": {"225 °C": {"times as long": [1, 10, 100], "Co": [0.41, 2.0, 13], "Si": [0.82, 3.9, 26]}, "250 °C": {"times as long": [1, 10, 100], "Co": [0.83, 16], "Si": [1.6, 7.2, 32]}, "275 °C": {"times as long": [1, 10, 100], "Co": [3.8, 15], "Si": [2.1, 7.5, 31]}, "300 °C": {"times as long": [1, 10, 100], "Co": [0.88, 3.1, 15], "Si": [1.8, 6.1, 30]}, "325 °C": {"times as long": [1, 10, 100, 1000], "Co": [0.67, 2.7, 16, 100], "Si": [1.3, 5.3, 32, 200]}, "400 °C": {"times as long": [1, 10, 100, 1000], "Co": [0.73, 4.2, 20, 120], "Si": [1.5, 8.5, 40, 230]}}, "C left in broken ligands by its first dose": [0, 0, 0, 0, 0, 0, 0], "at_175_°C_where_the_cycles_give_no_growth": {"left_on_each_nm2": {"NO*": 4.1, "N*": 1.6, "O*": 0.59}, "most_limiting_step": "NO* → NO(g), in the dose and purge of SiH3N(CH3)2. Its barrier on the bare face is 2.09 eV. Made ten times faster both ways, it raises the growth a few cycles later from 0.07 to 0.12, the most of 22 tried that pile up no residue. Over the last 20 of 200 more cycles the mean growth is 0.12 with that haste, and 0.07 without."}}, "rev-vdW-DF2, if every adsorbate crowds every other": {"50 °C": "no growth of CoSi, with solid SiO2 favoured", "75 °C": "no growth of CoSi, with solid Si3N4 favoured", "100 to 125 °C": "no growth of CoSi, with solid SiO2 favoured", "150 °C": "the equations couldn't be integrated", "175 °C": "self-limited growth, off the film's composition, with solid Si3N4 favoured", "200 to 250 °C": "growth, off the film's composition, with solid Si3N4 favoured; a dose converts or removes nearly all of the main solid within reach, so the amounts may depend on that assumed depth; the deposit rises steeply with a longer dose of Co(CO)3(NO), to several layers", "275 °C": "growth, off the film's composition; a dose converts or removes nearly all of the main solid within reach, so the amounts may depend on that assumed depth; the deposit rises steeply with a longer dose of Co(CO)3(NO), to several layers", "300 to 600 °C": "unlimited growth, off the film's composition, with solid SiO2 favoured; a dose converts or removes nearly all of the main solid within reach, so the amounts may depend on that assumed depth", "625 to 650 °C": "unlimited growth, off the film's composition, with solid SiO2 favoured; a dose converts or removes nearly all of the main solid within reach, so the amounts may depend on that assumed depth; the precursor by itself deposits more if its residues can form CoN (which is unstable to its elements at 300 °C, and so stands for an impure film)"}}, "one_simulated_cycle": {"about": "The mean of the last 47 of the 100 cycles, which swing, of rev-vdW-DF2's simulation at 200 °C, on each nm². Only the largest amounts are given.", "doses": [{"dose": "Co(CO)3(NO)", "gases_given_off_less_taken_up": {"CO(g)": 1.2, "Co(CO)3(NO)(g)": -0.4, "NO(g)": 0.37}, "left_after_its_purge": {"Si*": 13, "O*": 12, "N*": 0.49}, "change_in_solids": {"CoSi2(s)": 0.4}}, {"dose": "SiH3N(CH3)2", "gases_given_off_less_taken_up": {"H2(g)": 1.6, "SiH3N(CH3)2(g)": -0.8, "CH3NCH2(g)": 0.79, "H2O(g)": 0.022, "N2(g)": 0.011}, "left_after_its_purge": {"Si*": 14, "O*": 12, "N*": 0.47}, "change_in_solids": {}}]}, "simulated_window_up_to_400_°C": {"rev-vdW-DF2": "none", "r²SCAN+rVV10": "none", "optB88-vdW": "none", "RPBE": "none", "agreement": "No functional has one.", "rev-vdW-DF2, if every adsorbate crowds every other": "none", "self-limited growth, without the window's other conditions": {"rev-vdW-DF2": "175 to 225 °C", "r²SCAN+rVV10": "200 to 225 and 275 to 300 °C", "optB88-vdW": "none", "RPBE": "225 to 325 and 400 °C"}}}